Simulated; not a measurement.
{"formula": "CsMgInAs2", "space_group": "C2/m", "property": "Bader charges", "method": {"name": "r²SCAN+rVV10, with Bader's analysis of the density", "program": "our DFT code", "known_error": "In our tests on over 100 crystals, our DFT code's and VASP's mean charges of an element differed by 0.01 e in the median, and by about 0.3 e at most, in perchlorates, where our DFT code's match a calculation with all the electrons."}, "notes": ["Sites are numbered by element in the order of the structure's list, and are given only where an element's atoms differ by 0.05 e or more.", "A Bader charge is not an oxidation state: in a salt it's usually smaller, and in an alloy it also counts how the atoms share the space.", "Our own script averages the atoms' charges, and gives any maximum of the density on a bond between two like atoms of a non-metal or metalloid to those atoms."], "caution": "The crystal's structure or ground state is in some doubt; see the notes after the results.", "values": {"mean_charges_e": {"Cs": 0.76, "Mg": 1.6, "In": 0.69, "As": -1.52}, "charges_of_unlike_sites_e": {"As1": -1.31, "As2": -1.74}, "mean_basin_volumes_Å3": {"Cs": 41.2, "Mg": 6.8, "In": 24.5, "As": 41.8}}, "structure": {"cell": {"a": 14.066, "b": 4.417, "c": 10.387, "beta": 98.34}, "sites": [["Cs", "4i", 0.1503, 0, 0.1548], ["Mg", "4i", 0.1816, 0, 0.5661], ["In", "4i", 0.4484, 0, 0.3238], ["As", "4i", 0.1232, 0, 0.7991], ["As", "4i", 0.3707, 0, 0.5612]], "relaxed_in": "r²SCAN+rVV10", "starting_structure": "a calculated one from the Alexandria database"}, "ground_state": {"method": "r²SCAN+rVV10", "program": "our DFT code", "energy_above_hull_meV_per_atom": 0, "magnetic_order": "none"}, "notes_on_the_results": {"notes": ["The basins leave out 2% of the cell, where the density is under 0.001 electrons per bohr³.", "The remaining notes are on the crystal's structure and ground state.", "At its size, the gap in r²SCAN+rVV10 is typically 20 to 40% too narrow, by our tests, and can be under half the real one."]}, "run_times": {"this_property": ["Our DFT code, r²SCAN+rVV10 single point with Bader charges (10 atoms, 120 k-points): 14 s on 16 vCPUs (Intel Xeon)."]}}